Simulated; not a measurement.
{"material": "amorphous Ge₇₅Nb₁₈Bi₇ oxide", "nominal_atomic_percent": {"Bi": 2.29, "Ge": 24.55, "Nb": 5.89, "O": 67.27}, "how_its_cells_were_made": "The learned potential PET-MAD-S 1.6 cooled 6 melts of about 99 atoms (starting temperature 3300 to 3600 K) at 72 to 79 K/ps, with its pressure corrected to DFT's, to 45% of their starting temperature, and then to 300 K in a few ps. VASP, in r²SCAN+rVV10 without spin, then relaxed each glass's atoms and volume at 0 K. Springs kept the hot anions from pairing. So fast a quench leaves more disorder than a real glass has, and the composition may really crystallise or unmix.", "cell": "Number 4 of 6. One cell's values scatter about the glass's.", "atoms_in_the_cell": {"Bi": 3, "Ge": 24, "Nb": 5, "O": 65}, "structure": {"method": "A learned potential's quench, last relaxed in r²SCAN+rVV10 by our DFT code.", "cubic_cell_side_angstrom": 11.12, "positions_angstrom": {"Bi": [[4.87, 0.17, 7.18], [6.38, 6.81, 8.76], [9.4, 7.16, 3.3]], "Ge": [[3.75, 9.89, 4.23], [5.63, 2.14, 4.32], [3.07, 3.8, 4.12], [9.74, 6.01, 6.59], [7.77, 5.83, 0.59], [2.24, 8.76, 9.57], [8.41, 9.85, 8.07], [2.63, 0.94, 2.33], [4.77, 1.33, 11.11], [0.77, 9.76, 4.37], [0.85, 1.94, 5.0], [4.86, 6.63, 1.38], [6.09, 5.45, 4.39], [8.93, 4.41, 9.18], [0.13, 8.51, 7.35], [0.03, 2.47, 10.22], [1.81, 6.55, 0.62], [5.09, 9.28, 10.79], [7.51, 2.77, 0.23], [9.4, 1.13, 6.05], [6.7, 9.98, 3.69], [7.28, 8.1, 5.66], [9.11, 0.07, 10.61], [2.93, 2.2, 8.65]], "Nb": [[0.49, 3.89, 2.24], [4.26, 4.98, 7.17], [8.95, 0.66, 2.73], [0.33, 9.68, 1.16], [8.89, 3.82, 4.24]], "O": [[10.8, 2.79, 3.98], [2.24, 2.93, 5.42], [11.05, 1.53, 6.48], [1.79, 2.37, 2.82], [7.58, 8.23, 3.87], [1.25, 0.32, 4.41], [11.05, 9.29, 5.81], [10.5, 0.36, 1.84], [7.86, 10.61, 9.54], [7.94, 5.55, 4.03], [1.69, 2.23, 9.85], [5.82, 4.41, 7.64], [6.02, 5.98, 0.19], [10.04, 4.77, 2.75], [1.89, 4.81, 3.33], [8.62, 5.15, 7.63], [9.41, 0.25, 4.52], [2.3, 8.93, 4.06], [8.3, 1.22, 0.61], [3.32, 5.87, 1.24], [10.8, 9.25, 3.1], [1.81, 10.6, 1.86], [1.72, 8.86, 7.92], [6.58, 0.81, 3.66], [4.24, 4.92, 5.12], [6.16, 6.67, 5.74], [3.83, 9.5, 9.57], [10.18, 4.92, 5.35], [8.01, 4.18, 1.12], [4.37, 2.92, 3.32], [4.46, 8.29, 0.98], [10.57, 3.86, 9.29], [6.39, 8.44, 10.07], [8.49, 5.87, 10.1], [8.95, 7.42, 5.88], [5.86, 2.53, 0.64], [0.85, 5.12, 0.79], [8.6, 2.65, 5.74], [4.49, 1.81, 9.46], [5.13, 9.25, 3.36], [10.28, 1.03, 9.74], [3.04, 3.85, 8.06], [4.31, 6.63, 8.04], [7.87, 10.26, 2.37], [1.19, 9.71, 10.58], [8.49, 2.49, 2.93], [3.29, 1.48, 0.81], [0.01, 6.75, 7.35], [7.29, 8.55, 7.53], [9.76, 9.75, 0.22], [3.78, 0.4, 3.52], [6.79, 9.84, 5.48], [9.97, 9.14, 8.38], [7.85, 3.1, 9.65], [5.52, 6.16, 2.91], [2.19, 7.09, 10.11], [5.52, 10.88, 0.22], [2.9, 0.92, 7.51], [10.96, 2.76, 0.8], [8.4, 7.13, 1.45], [0.85, 7.8, 1.37], [6.63, 3.69, 4.44], [5.1, 1.84, 5.93], [3.96, 9.95, 5.93], [8.45, 0.19, 7.13]]}}, "density": {"method": "The volume that VASP's r²SCAN+rVV10 gave after the learned potential's quench.", "known_error": "It was 4% from the measured density (root mean square) in 45 oxide glasses and dense films.", "g_per_cm3": 4.68}, "thermal_conductivity": {"method": "Calculated by the harmonic theory of Allen and Feldman, in r²SCAN+rVV10 without spin, by our plane-wave PAW DFT code. That relaxed the cell's atoms again at its volume, to 0.003 eV/Å, and found its force constants by perturbation theory, at 500 eV and Γ. They were interpolated to 4×4×4 wavevectors, with the long-ranged forces of the Born charges. A mode's diffusivity sums its couplings to the others by the heat flux, and we gave that sum's delta function a Gaussian's standard deviation of 1.1 meV, which is four spacings of the lower half of the modes. The modes have Bose–Einstein statistics, and the structure is frozen at every temperature. Anharmonicity, the long free paths of sound waves, any electrons' heat and a film's interfaces are left out.", "known_error": "It usually reads low, and it failed its check on films. For about 55 bulk oxide glasses at room temperature, it gave a median 0.8 of the measured value, and 0.65 to 1.1 for eight in ten. About a quarter of those were measured as diffusivities, which we multiplied by our own heat capacities. For 19 oxide and nitride films the median was 0.8 too, but that range was 0.5 to 1.6, and it predicted the changes between one laboratory's films no better than assuming none. In–Zn and In–Ga–Zn oxides read 0.45 to 0.75, and no oxide of Hf or Zr could be checked. Other temperatures are nearly unchecked, and the cold values can be much lower still, as Si₃N₄'s was at 100 K.", "at_300_k_w_per_m_k": 0.59, "along_x_y_and_z_at_300_k_w_per_m_k": [0.603, 0.625, 0.541], "by_temperature_w_per_m_k": {"100 K": 0.347, "150 K": 0.448, "200 K": 0.512, "250 K": 0.557, "300 K": 0.59, "400 K": 0.633, "500 K": 0.658, "600 K": 0.674}}, "dielectric_response": {"method": "Perturbation theory in r²SCAN+rVV10 by our DFT code, on a shifted 2×2×2 mesh, with the ions' part from the harmonic modes at Γ. One soft mode can dominate that part in a cell.", "known_error": "These weren't themselves checked against measurements. In 356 oxide cells both constants were a median 2% above those of a method in VASP, whose static constant erred by about 25% against measured oxides. That one was 1.6 to 1.8 times too high for five of nine films with much La or Zr, and only 0.4 to 0.6 of the four highest measured constants, those of Nb₂O₅, SrTa₂O₆, LaLuO₃ and a bismuth borate.", "electronic_dielectric_constant": 3.37, "static_dielectric_constant": 11.8, "mean_born_charges_e": {"Bi": 3.87, "Ge": 3.58, "Nb": 5.22, "O": -1.9}}, "run_times": ["r²SCAN+rVV10 relaxation, perturbation theory with a field and Allen–Feldman sums in our DFT code (97 atoms): 572 s on 16 vCPUs (AMD EPYC)."]}